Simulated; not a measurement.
{"material": "amorphous Sn₀.₆Zr₀.₄O₂ on 4H-SiC", "family": "amorphous insulators on GaN and silicon carbide", "design": {"channel": "4H-SiC", "host": "Sn", "guest": "Zr", "share": 0.4, "nitrogen": 0}, "what": "one cell of amorphous Sn₀.₆Zr₀.₄O₂", "formula": "Sn21Zr14O70", "method": "Quenched from the melt with the learned potential PET-MAD, which also gave the vibrations, and relaxed with its cell in r²SCAN (our DFT code). The gap with vibrations is from one snapshot, so its difference from the gap at rest is noisy. A gap is at Γ. It passes over one filled level for every 20 anions, and up to as many empty ones that are spread over fewer than ten atoms. The optical permittivity is from r²SCAN in VASP.", "check_against_measurements": {"summary": "Barriers for holes were compared with 18 photoemission values from three groups, mostly of simple oxides on GaN. A change of insulator within one group's values was 0.63 eV off, against 1.03 eV for predicting no change, but among the metal oxides alone it was hardly better than predicting no change. Barriers for electrons failed the same check (1.6 eV off, no better than no change), and oxynitrides, the interface's own dipole and the other properties are unchecked.", "properties": {"barrier for holes": {"bar": "missed, with an error in a change of 0.63 eV, where 0.5 was allowed and predicting no change gives 1.03", "least_change_taken_as_resolved": "0.65 eV"}}, "failed": {"barrier for electrons": "an error in a change of 1.63 eV, against a bar of 0.50 and 1.60 for predicting no change"}}, "known_limit": "Against 12 measured cases on GaN and SiC, ten of this method's conduction edges were within about 0.8 eV, as often high as low. MgO's was about 3 eV too low, and that of an oxide of Al and Ti 1.5 eV too high. So a change in the barrier for electrons between insulators was no better than predicting none.", "caveats": ["By our own rule, a cell is partly crystallised if its cations' strongest Bragg peak is over half a perfect crystal's. Glassy ones have 0.15 to 0.4 of it, and some lie between.", "The hybrid's gaps of these glasses can miss those of real films by about 2 eV either way. Silica's is 9.9 eV against a measured 8.9 (Afanas'ev and Stesmans, 2000), and MgO's barriers on GaN are 2.3 eV for holes and 0.1 for electrons, against a measured 1.2 and 2.8 (Supardan and colleagues, 2019)."], "quench_ps": 14.1, "partly_crystallised": false, "density_g_cm3": 5.774, "optical_permittivity_zz": 4.17, "gap_ev": {"r2scan": 2.367, "hse06": 3.38, "dielectric_dependent_pbe0": 4.025, "dielectric_dependent_pbe0_with_vibrations": 3.972}, "cations": {"Sn": {"anions_around": 5.81, "median_bond_angstrom": 2.074}, "Zr": {"anions_around": 6.214, "median_bond_angstrom": 2.125}}, "largest_force_left_ev_angstrom": 0.028, "structure_from_learned_potential": {"lattice_angstrom": [[11.133, 0.0, 0.0], [0.0, 11.133, 0.0], [0.0, 0.0, 11.133]], "sites_fractional": [["O", 0.8654, 0.9847, 0.0261], ["O", 0.5696, 0.3514, 0.0332], ["O", 0.3363, 0.4202, 0.0462], ["O", 0.2168, 0.0053, 0.8855], ["O", 0.1382, 0.0349, 0.1011], ["O", 0.4839, 0.3378, 0.2709], ["Sn", 0.3077, 0.0337, 0.7285], ["Sn", 0.7357, 0.349, 0.5657], ["Zr", 0.4724, 0.3685, 0.7024], ["Sn", 0.1432, 0.9523, 0.2645], ["Sn", 0.6141, 0.2286, 0.3371], ["Sn", 0.5824, 0.0773, 0.6042], ["Sn", 0.5857, 0.8991, 0.8554], ["O", 0.2013, 0.6774, 0.8342], ["O", 0.0225, 0.8127, 0.9838], ["O", 0.9846, 0.7686, 0.6317], ["Sn", 0.5099, 0.1951, 0.955], ["O", 0.4922, 0.6919, 0.2833], ["O", 0.4502, 0.8831, 0.1476], ["Zr", 0.6343, 0.7348, 0.5634], ["O", 0.4922, 0.0287, 0.7617], ["O", 0.7638, 0.8696, 0.8119], ["Zr", 0.7568, 0.4026, 0.0878], ["Sn", 0.0328, 0.2372, 0.7077], ["O", 0.4266, 0.5297, 0.8089], ["O", 0.9655, 0.1576, 0.8617], ["O", 0.6523, 0.3915, 0.4133], ["O", 0.5535, 0.0794, 0.4252], ["O", 0.9494, 0.1034, 0.6091], ["O", 0.1684, 0.2858, 0.1118], ["Zr", 0.6099, 0.716, 0.1467], ["Sn", 0.0452, 0.7503, 0.8042], ["O", 0.7381, 0.2651, 0.2111], ["Zr", 0.7503, 0.5504, 0.8132], ["O", 0.8603, 0.3165, 0.698], ["O", 0.3521, 0.5141, 0.3141], ["O", 0.0746, 0.2934, 0.5406], ["O", 0.7828, 0.2214, 0.0119], ["Sn", 0.835, 0.8109, 0.9734], ["O", 0.6608, 0.8663, 0.2579], ["O", 0.4971, 0.8475, 0.4683], ["O", 0.7366, 0.0924, 0.7216], ["O", 0.4405, 0.6492, 0.0658], ["Zr", 0.5373, 0.5136, 0.3377], ["O", 0.3671, 0.1305, 0.0372], ["O", 0.1884, 0.3858, 0.3743], ["O", 0.3075, 0.9334, 0.3559], ["Sn", 0.5011, 0.9516, 0.307], ["O", 0.6526, 0.8139, 0.9996], ["O", 0.3376, 0.3821, 0.5669], ["Sn", 0.0341, 0.0082, 0.9514], ["O", 0.8939, 0.6602, 0.8705], ["O", 0.6769, 0.9185, 0.5949], ["Zr", 0.858, 0.9529, 0.6594], ["O", 0.9733, 0.5914, 0.3463], ["O", 0.0127, 0.8271, 0.2677], ["O", 1.0, 0.9281, 0.7879], ["O", 0.2896, 0.8663, 0.6634], ["O", 0.7835, 0.7266, 0.4377], ["O", 0.122, 0.3543, 0.8156], ["Sn", 0.2546, 0.5318, 0.4828], ["O", 0.4054, 0.8522, 0.9003], ["O", 0.5758, 0.0966, 0.2077], ["O", 0.865, 0.4623, 0.5102], ["O", 0.3803, 0.1093, 0.5795], ["O", 0.7743, 0.6464, 0.6532], ["Sn", 0.4817, 0.4999, 0.98], ["Zr", 0.2993, 0.3373, 0.2311], ["Sn", 0.3636, 0.7111, 0.7701], ["Zr", 0.9956, 0.6378, 0.1768], ["O", 0.3747, 0.2736, 0.8395], ["O", 0.5694, 0.2586, 0.5896], ["Sn", 0.2256, 0.314, 0.9494], ["Zr", 0.0066, 0.4075, 0.403], ["O", 0.6175, 0.0494, 0.9696], ["Sn", 0.7827, 0.2271, 0.8359], ["O", 0.7575, 0.1888, 0.4705], ["Sn", 0.9233, 0.1151, 0.4238], ["O", 0.6419, 0.4531, 0.6917], ["O", 0.6483, 0.5765, 0.9581], ["O", 0.3082, 0.1899, 0.3316], ["Sn", 0.3252, 0.812, 0.4941], ["O", 0.0855, 0.5408, 0.5437], ["O", 0.8827, 0.9395, 0.4726], ["Sn", 0.3192, 0.9529, 0.0354], ["O", 0.5392, 0.7566, 0.7335], ["O", 0.3351, 0.6536, 0.5957], ["O", 0.8238, 0.7367, 0.1441], ["O", 0.1007, 0.0687, 0.3959], ["O", 0.552, 0.5941, 0.4977], ["O", 0.9075, 0.4909, 0.1275], ["Zr", 0.3155, 0.6828, 0.2038], ["O", 0.6003, 0.2653, 0.8176], ["O", 0.1665, 0.5937, 0.1574], ["O", 0.9498, 0.2649, 0.3303], ["Zr", 0.7409, 0.0899, 0.1249], ["Zr", 0.8363, 0.856, 0.3158], ["Sn", 0.9198, 0.636, 0.5283], ["O", 0.1817, 0.1416, 0.6695], ["O", 0.2383, 0.6992, 0.386], ["O", 0.2274, 0.8328, 0.143], ["O", 0.652, 0.5384, 0.1932], ["O", 0.8453, 0.0377, 0.2688], ["O", 0.8063, 0.4078, 0.903], ["Zr", 0.2414, 0.2144, 0.4933]]}, "structure_after_r2scan": {"lattice_angstrom": [[11.231, 0.402, -0.344], [0.402, 11.213, -0.195], [-0.344, -0.195, 11.195]], "sites_fractional": [["O", 0.8597, 0.983, 0.0319], ["O", 0.5528, 0.3529, 0.0335], ["O", 0.3191, 0.471, 0.044], ["O", 0.1939, 0.985, 0.8962], ["O", 0.1352, 0.0064, 0.1153], ["O", 0.4841, 0.3358, 0.2925], ["Sn", 0.3175, 0.0265, 0.7748], ["Sn", 0.7516, 0.352, 0.5642], ["Zr", 0.484, 0.3801, 0.6847], ["Sn", 0.1394, 0.8938, 0.2635], ["Sn", 0.6248, 0.2248, 0.3511], ["Sn", 0.5905, 0.0956, 0.6138], ["Sn", 0.5888, 0.9011, 0.851], ["O", 0.2099, 0.7019, 0.8215], ["O", 0.0182, 0.809, 0.9862], ["O", 0.9674, 0.766, 0.6432], ["Sn", 0.5176, 0.2073, 0.9278], ["O", 0.4707, 0.6789, 0.2549], ["O", 0.4466, 0.9206, 0.1327], ["Zr", 0.6352, 0.7432, 0.5647], ["O", 0.5007, 0.0292, 0.7487], ["O", 0.7644, 0.8718, 0.8177], ["Zr", 0.7429, 0.3965, 0.0875], ["Sn", 0.0433, 0.2159, 0.7152], ["O", 0.4379, 0.5568, 0.7829], ["O", 0.9715, 0.1553, 0.8714], ["O", 0.6754, 0.3977, 0.4042], ["O", 0.5422, 0.0852, 0.4376], ["O", 0.967, 0.0868, 0.6091], ["O", 0.2373, 0.2626, 0.113], ["Zr", 0.5958, 0.7048, 0.1308], ["Sn", 0.0381, 0.7468, 0.8123], ["O", 0.7278, 0.2595, 0.2098], ["Zr", 0.7464, 0.5536, 0.8185], ["O", 0.8731, 0.3052, 0.7008], ["O", 0.3448, 0.5169, 0.3193], ["O", 0.0883, 0.299, 0.566], ["O", 0.7702, 0.2178, 0.0068], ["Sn", 0.8322, 0.8072, 0.9803], ["O", 0.6443, 0.8467, 0.2567], ["O", 0.4999, 0.8459, 0.4577], ["O", 0.7492, 0.0973, 0.7207], ["O", 0.4327, 0.6636, 0.0326], ["Zr", 0.5401, 0.5167, 0.3379], ["O", 0.3532, 0.1449, 0.9241], ["O", 0.1788, 0.4045, 0.3806], ["O", 0.3135, 0.9409, 0.3395], ["Sn", 0.4975, 0.9578, 0.3069], ["O", 0.648, 0.8097, 0.9942], ["O", 0.3388, 0.4212, 0.5639], ["Sn", 0.0221, 0.0011, 0.9615], ["O", 0.8942, 0.6521, 0.8767], ["O", 0.6778, 0.9234, 0.5979], ["Zr", 0.86, 0.9492, 0.6573], ["O", 0.9556, 0.5703, 0.3556], ["O", 0.9917, 0.7981, 0.255], ["O", 0.9905, 0.9255, 0.7954], ["O", 0.3061, 0.8876, 0.6522], ["O", 0.7783, 0.7249, 0.4421], ["O", 0.1246, 0.3348, 0.8295], ["Sn", 0.2386, 0.5618, 0.4683], ["O", 0.3999, 0.8775, 0.8817], ["O", 0.579, 0.0948, 0.223], ["O", 0.8799, 0.4574, 0.5326], ["O", 0.415, 0.211, 0.6442], ["O", 0.7717, 0.6432, 0.6579], ["Sn", 0.4669, 0.5016, 0.9529], ["Zr", 0.3048, 0.3289, 0.2657], ["Sn", 0.3653, 0.7264, 0.7505], ["Zr", 0.9718, 0.6089, 0.1883], ["O", 0.3966, 0.3522, 0.851], ["O", 0.5948, 0.2724, 0.5674], ["Sn", 0.2511, 0.3195, 0.952], ["Zr", 0.0072, 0.392, 0.4197], ["O", 0.6062, 0.0535, 0.9728], ["Sn", 0.7961, 0.2329, 0.8361], ["O", 0.7734, 0.1835, 0.4671], ["Sn", 0.9321, 0.0903, 0.4216], ["O", 0.6542, 0.4545, 0.6901], ["O", 0.6397, 0.565, 0.9619], ["O", 0.307, 0.2003, 0.3796], ["Sn", 0.3286, 0.8295, 0.4791], ["O", 0.0879, 0.5579, 0.5507], ["O", 0.8734, 0.9289, 0.4732], ["Sn", 0.2972, 0.9276, 0.0382], ["O", 0.5428, 0.763, 0.7284], ["O", 0.3343, 0.6745, 0.5741], ["O", 0.8108, 0.7198, 0.1365], ["O", 0.0892, 0.0056, 0.3906], ["O", 0.556, 0.6023, 0.4911], ["O", 0.8962, 0.4589, 0.1383], ["Zr", 0.3059, 0.6302, 0.1655], ["O", 0.6092, 0.2664, 0.8022], ["O", 0.1404, 0.5739, 0.1662], ["O", 0.9668, 0.2427, 0.3478], ["Zr", 0.7305, 0.093, 0.1237], ["Zr", 0.8229, 0.8448, 0.3153], ["Sn", 0.9131, 0.6318, 0.5359], ["O", 0.2082, 0.1342, 0.678], ["O", 0.2197, 0.7295, 0.3705], ["O", 0.235, 0.7965, 0.132], ["O", 0.648, 0.5358, 0.1942], ["O", 0.8294, 0.0208, 0.2696], ["O", 0.8039, 0.406, 0.9051], ["Zr", 0.2659, 0.2537, 0.5406]]}, "run_times": ["r²SCAN and HSE06 on the channel's crystal in our DFT code (8 atoms): 8 s on 16 vCPUs (Intel Xeon).", "melt, quench and vibrations of the glass with PET-MAD, 6 runs (105 atoms): 2,007 to 2,516 s each on 4 vCPUs (AMD EPYC).", "r²SCAN relaxation of the glass in our DFT code, 6 runs (105 atoms): 172 to 466 s each on 16 vCPUs (AMD EPYC, Intel Xeon).", "levels of the glass in our DFT code, once with HSE06 and twice with dielectric-dependent PBE0, 6 runs (105 atoms): 337 to 797 s each on 16 vCPUs (AMD EPYC, Intel Xeon).", "melt and quench of the insulator on the channel with PET-MAD, 10 runs (279 atoms): 1,041 to 1,678 s each on 16 vCPUs (AMD EPYC).", "r²SCAN relaxation of the stack in our DFT code, 10 runs (375 atoms): 223 to 740 s each on 16 vCPUs (Intel Xeon)."]}